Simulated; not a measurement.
{"series": "The cleavage of D0₂₂ crystals on (0 0 1)", "what_changes": "the crystal", "about": "These values are gathered from the members' own records, and the series may have further members that aren't given here. A pair of members is compared in the methods that have both. The methods disagree on it if two put it in opposite orders, each by more than any stated margin, and it's otherwise too close to tell if one is within that margin. Signs are counted likewise. A percentage is null where the mean size is within the margin. Agreement between methods doesn't show that they're right.", "quantities": [{"quantity": "the lowest relaxed work of separation, in J/m²", "methods_and_checks": ["The work of separation is the energy to part the crystal at a cut, per unit area, and so is the sum of the two new faces' energies. The rigid one moves the two sides apart with no atom relaxed, and the traction is its slope with the opening. r²SCAN relaxed a member in VASP 6.6.1 (a patched build), and any other functional is a single point on its structures, strained to its own lattice but for HSE06 and r²SCAN+rVV10. The main method missed its check against published measurements, most of them taken from abstracts or at second hand: Griffith's toughness was off by 64% (1.3 MPa√m) at the median of 12 measured planes of metallic crystals, and too low in 9, as plastic flow adds to the real one, and the order was right in 60% of the pairs whose measurements differ by over 30%. The plane of lowest toughness was one that is seen to cleave most readily in 36 of 47 crystals."], "members": [{"member": "TiAl3", "note": "From either of two starts, a single point for PBEsol's value kept under half the moments of the state that it repeats, so it may be another magnetic state's. r²SCAN gave the host's atoms at the faces moments of up to 0.93 μB, though the crystal isn't a magnet. It tends to overstate metals' magnetism.", "r2SCAN": 3.81, "PBEsol": 3.98, "RPBE": 3.36, "r2SCAN+rVV10": 4.16}, {"member": "VAl3", "note": "From either of two starts, a single point for PBEsol's value kept under half the moments of the state that it repeats, so it may be another magnetic state's. From either of two starts, a single point for RPBE's value kept under half the moments of the state that it repeats, so it may be another magnetic state's. r²SCAN gave the host's atoms at the faces moments of up to 1.36 μB, though the crystal isn't a magnet. It tends to overstate metals' magnetism.", "r2SCAN": 4.33, "PBEsol": 4.4, "RPBE": 3.73, "r2SCAN+rVV10": 4.7}, {"member": "NbAl3", "note": "The clean slab's relaxation reaches its held middle, whose bonds changed by up to 1.7% and whose forces reach 0.5 eV/Å. So a thicker slab may give a lower work.", "r2SCAN": 4.52, "PBEsol": 4.5, "RPBE": 3.84, "r2SCAN+rVV10": 4.9}, {"member": "TaAl3", "r2SCAN": 4.45, "PBEsol": 4.41, "RPBE": 3.74, "r2SCAN+rVV10": 4.84}], "agreement": {"margin": 0.03, "all methods": {"on_each_member's_sign": {"agree": 4, "disagree": 0}, "on_each_pair's_order": {"agree": 5, "disagree": 0, "too_close_to_tell": 1}}, "PBEsol against r2SCAN": {"on_each_member's_sign": {"agree": 4, "disagree": 0}, "on_each_pair's_order": {"agree": 5, "disagree": 0, "too_close_to_tell": 1}, "mean_difference": 0.045, "mean_absolute_difference_as_percent_of_the_mean_size": 1.8, "mean_absolute_difference_in_changes_between_members_as_percent_of_their_mean_size": 32.0}, "RPBE against r2SCAN": {"on_each_member's_sign": {"agree": 4, "disagree": 0}, "on_each_pair's_order": {"agree": 5, "disagree": 0, "too_close_to_tell": 1}, "mean_difference": -0.61, "mean_absolute_difference_as_percent_of_the_mean_size": 14.3, "mean_absolute_difference_in_changes_between_members_as_percent_of_their_mean_size": 38.2}, "r2SCAN+rVV10 against r2SCAN": {"on_each_member's_sign": {"agree": 4, "disagree": 0}, "on_each_pair's_order": {"agree": 6, "disagree": 0}, "mean_difference": 0.373, "mean_absolute_difference_as_percent_of_the_mean_size": 8.7, "mean_absolute_difference_in_changes_between_members_as_percent_of_their_mean_size": 5.8}}}, {"quantity": "the rigid work of separation, in J/m²", "methods_and_checks": ["The work of separation is the energy to part the crystal at a cut, per unit area, and so is the sum of the two new faces' energies. The rigid one moves the two sides apart with no atom relaxed, and the traction is its slope with the opening. r²SCAN relaxed a member in VASP 6.6.1 (a patched build), and any other functional is a single point on its structures, strained to its own lattice but for HSE06 and r²SCAN+rVV10. The main method missed its check against published measurements, most of them taken from abstracts or at second hand: Griffith's toughness was off by 64% (1.3 MPa√m) at the median of 12 measured planes of metallic crystals, and too low in 9, as plastic flow adds to the real one, and the order was right in 60% of the pairs whose measurements differ by over 30%. The plane of lowest toughness was one that is seen to cleave most readily in 36 of 47 crystals."], "members": [{"member": "TiAl3", "note": "From either of two starts, a single point for PBEsol's value kept under half the moments of the state that it repeats, so it may be another magnetic state's. r²SCAN gave the host's atoms at the faces moments of up to 0.93 μB, though the crystal isn't a magnet. It tends to overstate metals' magnetism.", "r2SCAN": 3.91, "PBEsol": 4.04, "RPBE": 3.41, "r2SCAN+rVV10": 4.26}, {"member": "VAl3", "note": "From either of two starts, a single point for PBEsol's value kept under half the moments of the state that it repeats, so it may be another magnetic state's. From either of two starts, a single point for RPBE's value kept under half the moments of the state that it repeats, so it may be another magnetic state's. r²SCAN gave the host's atoms at the faces moments of up to 1.36 μB, though the crystal isn't a magnet. It tends to overstate metals' magnetism.", "r2SCAN": 4.4, "PBEsol": 4.58, "RPBE": 3.84, "r2SCAN+rVV10": 4.77}, {"member": "NbAl3", "note": "The clean slab's relaxation reaches its held middle, whose bonds changed by up to 1.7% and whose forces reach 0.5 eV/Å. So a thicker slab may give a lower work.", "r2SCAN": 4.67, "PBEsol": 4.68, "RPBE": 4.01, "r2SCAN+rVV10": 5.05}, {"member": "TaAl3", "r2SCAN": 4.66, "PBEsol": 4.63, "RPBE": 3.95, "r2SCAN+rVV10": 5.05}], "agreement": {"margin": 0.03, "all methods": {"on_each_member's_sign": {"agree": 4, "disagree": 0}, "on_each_pair's_order": {"agree": 5, "disagree": 0, "too_close_to_tell": 1}}, "PBEsol against r2SCAN": {"on_each_member's_sign": {"agree": 4, "disagree": 0}, "on_each_pair's_order": {"agree": 5, "disagree": 0, "too_close_to_tell": 1}, "mean_difference": 0.0725, "mean_absolute_difference_as_percent_of_the_mean_size": 2.0, "mean_absolute_difference_in_changes_between_members_as_percent_of_their_mean_size": 29.5}, "RPBE against r2SCAN": {"on_each_member's_sign": {"agree": 4, "disagree": 0}, "on_each_pair's_order": {"agree": 5, "disagree": 0, "too_close_to_tell": 1}, "mean_difference": -0.608, "mean_absolute_difference_as_percent_of_the_mean_size": 13.8, "mean_absolute_difference_in_changes_between_members_as_percent_of_their_mean_size": 28.7}, "r2SCAN+rVV10 against r2SCAN": {"on_each_member's_sign": {"agree": 4, "disagree": 0}, "on_each_pair's_order": {"agree": 5, "disagree": 0, "too_close_to_tell": 1}, "mean_difference": 0.372, "mean_absolute_difference_as_percent_of_the_mean_size": 8.4, "mean_absolute_difference_in_changes_between_members_as_percent_of_their_mean_size": 5.1}}}, {"quantity": "the peak of the rigid traction, in GPa", "methods_and_checks": ["The work of separation is the energy to part the crystal at a cut, per unit area, and so is the sum of the two new faces' energies. The rigid one moves the two sides apart with no atom relaxed, and the traction is its slope with the opening. r²SCAN relaxed a member in VASP 6.6.1 (a patched build), and any other functional is a single point on its structures, strained to its own lattice but for HSE06 and r²SCAN+rVV10. The main method missed its check against published measurements, most of them taken from abstracts or at second hand: Griffith's toughness was off by 64% (1.3 MPa√m) at the median of 12 measured planes of metallic crystals, and too low in 9, as plastic flow adds to the real one, and the order was right in 60% of the pairs whose measurements differ by over 30%. The plane of lowest toughness was one that is seen to cleave most readily in 36 of 47 crystals."], "members": [{"member": "TiAl3", "note": "From either of two starts, a single point for PBEsol's value kept under half the moments of the state that it repeats, so it may be another magnetic state's. r²SCAN gave the host's atoms at the faces moments of up to 0.93 μB, though the crystal isn't a magnet. It tends to overstate metals' magnetism.", "r2SCAN": 24.2, "PBEsol": 23.5, "RPBE": 20.9, "r2SCAN+rVV10": 24.7}, {"member": "VAl3", "note": "From either of two starts, a single point for PBEsol's value kept under half the moments of the state that it repeats, so it may be another magnetic state's. From either of two starts, a single point for RPBE's value kept under half the moments of the state that it repeats, so it may be another magnetic state's. r²SCAN gave the host's atoms at the faces moments of up to 1.36 μB, though the crystal isn't a magnet. It tends to overstate metals' magnetism.", "r2SCAN": 28.6, "PBEsol": 28.5, "RPBE": 25.3, "r2SCAN+rVV10": 29.3}, {"member": "NbAl3", "note": "The clean slab's relaxation reaches its held middle, whose bonds changed by up to 1.7% and whose forces reach 0.5 eV/Å. So a thicker slab may give a lower work.", "r2SCAN": 30.0, "PBEsol": 29.3, "RPBE": 26.3, "r2SCAN+rVV10": 30.6}, {"member": "TaAl3", "r2SCAN": 31.0, "PBEsol": 29.7, "RPBE": 26.8, "r2SCAN+rVV10": 31.7}], "agreement": {"margin": 0.3, "all methods": {"on_each_member's_sign": {"agree": 4, "disagree": 0}, "on_each_pair's_order": {"agree": 6, "disagree": 0}}, "PBEsol against r2SCAN": {"on_each_member's_sign": {"agree": 4, "disagree": 0}, "on_each_pair's_order": {"agree": 6, "disagree": 0}, "mean_difference": -0.7, "mean_absolute_difference_as_percent_of_the_mean_size": 2.5, "mean_absolute_difference_in_changes_between_members_as_percent_of_their_mean_size": 16.5}, "RPBE against r2SCAN": {"on_each_member's_sign": {"agree": 4, "disagree": 0}, "on_each_pair's_order": {"agree": 6, "disagree": 0}, "mean_difference": -3.62, "mean_absolute_difference_as_percent_of_the_mean_size": 12.7, "mean_absolute_difference_in_changes_between_members_as_percent_of_their_mean_size": 14.2}, "r2SCAN+rVV10 against r2SCAN": {"on_each_member's_sign": {"agree": 4, "disagree": 0}, "on_each_pair's_order": {"agree": 6, "disagree": 0}, "mean_difference": 0.625, "mean_absolute_difference_as_percent_of_the_mean_size": 2.2, "mean_absolute_difference_in_changes_between_members_as_percent_of_their_mean_size": 3.2}}}, {"quantity": "Griffith's toughness at its least, in MPa√m", "methods_and_checks": ["The work of separation is the energy to part the crystal at a cut, per unit area, and so is the sum of the two new faces' energies. The rigid one moves the two sides apart with no atom relaxed, and the traction is its slope with the opening. r²SCAN relaxed a member in VASP 6.6.1 (a patched build), and any other functional is a single point on its structures, strained to its own lattice but for HSE06 and r²SCAN+rVV10. The main method missed its check against published measurements, most of them taken from abstracts or at second hand: Griffith's toughness was off by 64% (1.3 MPa√m) at the median of 12 measured planes of metallic crystals, and too low in 9, as plastic flow adds to the real one, and the order was right in 60% of the pairs whose measurements differ by over 30%. The plane of lowest toughness was one that is seen to cleave most readily in 36 of 47 crystals."], "members": [{"member": "TiAl3", "note": "From either of two starts, a single point for PBEsol's value kept under half the moments of the state that it repeats, so it may be another magnetic state's. r²SCAN gave the host's atoms at the faces moments of up to 0.93 μB, though the crystal isn't a magnet. It tends to overstate metals' magnetism.", "r2SCAN": 0.94}, {"member": "VAl3", "note": "From either of two starts, a single point for PBEsol's value kept under half the moments of the state that it repeats, so it may be another magnetic state's. From either of two starts, a single point for RPBE's value kept under half the moments of the state that it repeats, so it may be another magnetic state's. r²SCAN gave the host's atoms at the faces moments of up to 1.36 μB, though the crystal isn't a magnet. It tends to overstate metals' magnetism.", "r2SCAN": 1.09}, {"member": "NbAl3", "note": "The clean slab's relaxation reaches its held middle, whose bonds changed by up to 1.7% and whose forces reach 0.5 eV/Å. So a thicker slab may give a lower work.", "r2SCAN": 1.12}, {"member": "TaAl3", "r2SCAN": 1.13}]}]}